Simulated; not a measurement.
{"formula": "Ba4Al3TiO4(PO4)4F4", "space_group": "P-1", "property": "band gap", "method": {"name": "HSE06, without phonons or spin–orbit coupling", "program": "dft", "known_error": "We have no test on such magnets, and in our tests on 44 magnetic insulators of 3d metals HSE06 missed the measured gap by 0.7 eV on average."}, "notes": ["The least direct gap is taken within one spin.", "HSE06's band edges were sought on its k-mesh, at points where the ground state's bands lie at or near their edges, and where its own levels pointed to a narrower gap. So a place that symmetry doesn't fix is usually taken from those bands, and is only rough.", "Coordinates of k are in the reciprocal axes of the conventional cell.", "The remaining notes are on the crystal's structure and ground state.", "r²SCAN can give a metal moments that are too large, or that the real one lacks, and can choose the wrong order."], "caution": "The crystal's structure or ground state is in some doubt; see the notes after the results.", "values": {"band_gap_eV": 0.63, "gap_type": "indirect", "valence_top_at": "Γ", "conduction_bottom_at": "zone-boundary point k = (0.5, 0, 0)", "least_direct_gap_eV": 0.7, "least_direct_gap_at": "near k = (−0.19, 0.08, 0.18)", "sizes_of_the_largest_moments_within_atomic_spheres_μB": {"O": 0.74, "Ti": 0.12}}, "structure": {"cell": {"a": 5.192, "b": 6.997, "c": 12.705, "alpha": 90.15, "beta": 90.3, "gamma": 101.94}, "sites": [["Ba", "2i", 0.0442, 0.1902, 0.3007], ["Ba", "2i", 0.4549, 0.3104, 0.8026], ["Al", "1a", 0, 0, 0], ["Al", "1c", 0, 0.5, 0], ["Al", "1f", 0.5, 0, 0.5], ["Ti", "1h", 0.5, 0.5, 0.5], ["P", "2i", 0.0705, 0.701, 0.3853], ["P", "2i", 0.4315, 0.8033, 0.891], ["O", "2i", 0.0658, 0.7981, 0.2789], ["O", "2i", 0.0809, 0.2611, 0.9563], ["O", "2i", 0.1478, 0.8513, 0.4742], ["O", "2i", 0.1967, 0.4382, 0.5953], ["O", "2i", 0.2313, 0.9415, 0.8879], ["O", "2i", 0.2725, 0.563, 0.3821], ["O", "2i", 0.2911, 0.0699, 0.0883], ["O", "2i", 0.3502, 0.6512, 0.9793], ["O", "2i", 0.423, 0.2369, 0.4552], ["O", "2i", 0.4337, 0.7037, 0.7846], ["F", "2i", 0.0953, 0.4604, 0.133], ["F", "2i", 0.398, 0.0446, 0.6328]], "relaxed_in": "r²SCAN", "starting_structure": "a calculated one from the Materials Project"}, "ground_state": {"method": "r²SCAN", "program": "dft", "energy_above_hull_meV_per_atom": 78, "band_gap_eV": 0.0, "magnetic_order": "ferrimagnetic", "kind_of_order_is_decided_in_this_method": false}, "notes_on_the_results": {"notes": ["Both edges belong to the minority spin.", "The structure was relaxed as a metal's, since r²SCAN leaves it no gap.", "The remaining notes are on the crystal's structure and ground state.", "The magnetic order is undecided, since the lowest states are too close to rank with confidence.", "The ground state's Fermi level lies about 0.2 eV below a gap of about 0.6 eV, with 1 hole between them for every 36 atoms. The crystal's carriers and moments are those of holes in its anions' p bands. A functional without exact exchange spreads such holes too far, and so can a hybrid on the same symmetric structure. A real crystal would probably trap them, on single anions or in bonds between two, and not be a magnetic metal."]}, "run_times": {"this_property": ["HSE06 single point with band energies, 3 runs (36 atoms, 40 k-points, spin-polarised): from 2.5 min (bands at 8 k-points) to 4.0 min (bands at 15 k-points) on 32 vCPUs (AMD EPYC), summing to 9.8 min.", "PBEsol+U single point (36 atoms, 6 k-points, spin-polarised): 21 s on 4 vCPUs (AMD EPYC).", "HSE06 single point (36 atoms, 40 k-points, spin-polarised): 2.4 min on 32 vCPUs (AMD EPYC).", "Together these used 6.5 vCPU-hours."]}}